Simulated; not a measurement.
{"film": "amorphous GeSe₂", "guest": "Re", "method": "Plane-wave PAW DFT in our DFT code, at Γ, in fixed periodic cells with one added atom of the guest. Many starts were proposed by a learned potential, and r²SCAN found every structure here, with a cutoff of 330 eV, coarse grids and a held total spin. Energies are single points at those structures, with a free spin and the program's search for lower electronic states, in r²SCAN, r²SCAN+rVV10 and PBEsol at 570 eV, and in HSE06 and DD-PBE0 at 510 eV. (The cutoffs are smooth, and the program's warnings quote their upper ends, 10% higher.) Another method may prefer another site, spin or path than r²SCAN's. DD-PBE0 is PBE0 with 1/ε∞ of exact exchange, here 0.18. A full shell with a wide gap was tested for a magnetic state only in r²SCAN. There is no spin–orbit coupling, and no thermal or zero-point term. A cell's highest filled and lowest empty Kohn–Sham levels are given where they lie at the guest, shifted for its images, which can put them outside the gap.", "cells": "The film is modelled by 6 periodic cells, with no surface, which were chosen from 10 for a low energy and a wide gap. First a learned NEP potential quenched them from the melt at a median rate of about 0.5 K/ps under 0.3 GPa, and the learned PET-MAD-S 1.6 annealed those. r²SCAN, in an earlier build of our DFT code, then aged each by keeping whichever of over 100 local disturbances lowered it, and r²SCAN+rVV10 relaxed it to zero stress. This record uses 3 of them. ", "check_against_measurements": "We found no measured energy of solution or charge level to check these against. In As₂Se₃, cells with Cu, Ag or Au are stablest at −1 at mid-gap, while tracers of all three drift as about +1 in the real glass. In HSE06, +1 lies under 0.1 eV higher (4% of the gap or less). The guest's Bader charge is nearly the same at both, so the glass holds the two further electrons. Ten ions' bonds in silica, two silicate glasses and As₂Se₃ were a mean of 3.7% from those in X-ray absorption, and mostly too long, which missed our mark of 3%. The measured ions have compensating charges nearby, which these lack, and six are in a glass of another composition.", "known_errors": "Cells scatter by a median 0.14 eV, and in 10 trials another seed's first search moved the stablest energy by a mean of 0.15 eV (each about 6% of a typical one), and at worst by 0.65 eV. In cells four times as large, 9 energies at charge +1 moved by a mean of 0.02 eV (about 1%), 16 at +2 by 0.10 eV (2%), and 10 at higher charges by 0.25 eV (5%), and at worst by 0.53 eV. About a tenth of charged sites have a potential that is centred away from the guest, and can be further off. VASP's r²SCAN, at the same structures, differed from 21 energies of solution by a mean of 0.04 eV (1.5%). A search twice as hard found a site over 0.1 eV lower for 16 of 81 charges, and ended that much higher for 3. Real films have rarer and deeper sites, and other defects, than a few small cells do, and their density may differ.", "film_alone": {"atoms_in_a_cell": {"Ge": 34, "Se": 68}, "density_g_per_cm3": 4.15, "r²SCAN_permittivity_at_Γ_as_a_median_of_three_cells": {"static": 7.86, "optical": 5.7}, "flaws_summed_over_these_cells": {"Ge with 2 bonds": 5, "Ge with 3 bonds": 3, "Se with 3 bonds": 4, "Se with 1 bonds": 1}}, "definitions": "An energy of solution is that of moving one atom from its own crystal (hcp Re, relaxed in each semilocal method on a dense mesh), or from the vacuum, to the lowest site found in a cell. Any electrons go to or from the middle of that method's gap. A real contact sets another Fermi level, and each eV higher adds the charge × 1 eV, so a negative energy needn't mean that the metal dissolves. A charge is the whole cell's, and needn't be the guest's oxidation state. Its images are corrected by Kumagai and Oba's scheme. Charges from 0 to +5 were tried. A learned potential relaxed over 100 starts in a cell, in its voids and its bonds, and at each charge r²SCAN relaxed the lowest few and some others. The guest replaces no atom, so a slow reaction with the film could end lower. A charge has values only if r²SCAN leaves no loose electron, hole or spin in the film in at least half of the cells, though the film's own bonds may take up or give a pair of electrons. A level under 0 or over the gap lies in a band. Two of the film's atoms count as bonded up to 0.33 Å over their covalent radii's sum, unless both are Si, Ge, B or P and they share two or more N, O or C neighbours. A bond is listed as broken or made only if their distance also changes by over 0.5 Å, and a metal's contacts with metals, Si or Ge aren't listed.", "stablest_charge_at_mid-gap": {"r²SCAN": "0", "r²SCAN+rVV10": "0", "PBEsol": "0", "HSE06": "0", "DD-PBE0": "0"}, "its_mean_energy_of_solution_eV": {"from_its_crystal": {"r²SCAN": 0.71, "r²SCAN+rVV10": 0.74, "PBEsol": 0.58}, "from_the_free_atom": {"r²SCAN": -6.79, "r²SCAN+rVV10": -7.22, "PBEsol": -8.21, "HSE06": -6.04, "DD-PBE0": -6.29}}, "references'_moments_μB": {"the_free_atom": 5.0}, "methods_agree_on": {"the_stablest_charge": true, "the_sign_from_its_crystal": true, "the_sign_from_the_free_atom": true}, "by_charge": {"0": {"mean_from_its_crystal_eV": {"r²SCAN": 0.71, "r²SCAN+rVV10": 0.74, "PBEsol": 0.58}, "mean_from_the_free_atom_eV": {"r²SCAN": -6.79, "r²SCAN+rVV10": -7.22, "PBEsol": -8.21, "HSE06": -6.04, "DD-PBE0": -6.29}, "r²SCAN_lowest_sites": {"cell 1": {"from_its_crystal_eV": 0.84, "film's_bonds_changed": {"broken": {"Ge–Se": 2, "Se–Se": 1}, "made": {"Ge–Se": 1}}, "neighbours_Å": "Se 2.28, Se 2.46, Ge 2.48, Se 2.54, Se 2.55, Se 2.59", "guest's_Bader_charge_e": 0.77, "cell's_moment_μB": 1.0, "guest's_Hirshfeld_moment_μB": 0.39, "highest_filled_level": {"share_on_the_guest": 0.28}, "atoms_within_3.6_Å_of_the_guest_xyz": "Se 0.48 -1.59 -1.56; Se -2.30 -0.75 0.44; Ge -0.47 1.36 -2.02; Se -0.67 2.25 0.96; Se 0.80 -1.13 2.14; Se 2.49 0.70 -0.13; Ge -2.71 1.35 1.79; Ge 2.77 0.27 2.26"}, "cell 2": {"from_its_crystal_eV": 1.3, "film's_bonds_changed": {"broken": {"Ge–Se": 2}, "made": {"Ge–Ge": 1, "Ge–Se": 1}}, "neighbours_Å": "Se 2.42, Ge 2.49, Ge 2.50, Se 2.52, Se 2.66, Se 2.67, Se 2.69", "guest's_Bader_charge_e": 0.59, "cell's_moment_μB": 1.0, "guest's_Hirshfeld_moment_μB": 0.55, "highest_filled_level": {"share_on_the_guest": 0.31}, "lowest_empty_level": {"share_on_the_guest": 0.33}, "atoms_within_3.6_Å_of_the_guest_xyz": "Se 0.64 -0.24 -2.32; Ge -0.61 2.34 -0.60; Ge -0.56 -0.21 2.43; Se 2.13 -1.29 0.38; Se -2.43 0.55 -0.95; Se -1.36 -2.28 -0.32; Se 1.50 2.10 0.74"}, "cell 3": {"from_its_crystal_eV": 0.0, "film's_bonds_changed": {"broken": {"Ge–Se": 4, "Se–Se": 1}, "made": {"Ge–Se": 3}}, "neighbours_Å": "Se 2.26, Se 2.38, Se 2.40, Ge 2.52, Se 2.56", "guest's_Bader_charge_e": 0.77, "cell's_moment_μB": 1.0, "guest's_Hirshfeld_moment_μB": 0.37, "highest_filled_level": {"share_on_the_guest": 0.27}, "atoms_within_3.6_Å_of_the_guest_xyz": "Se 1.62 -0.37 -1.53; Se -0.84 2.21 0.24; Se -0.67 -1.77 1.48; Ge -2.01 -0.61 -1.38; Se 1.83 0.57 1.70; Ge 0.57 2.62 2.13; Ge 1.10 -1.39 2.98"}}}, "+1": {"mean_from_its_crystal_eV": {"r²SCAN": 0.88, "r²SCAN+rVV10": 0.92, "PBEsol": 0.68}, "mean_from_the_free_atom_eV": {"r²SCAN": -6.62, "r²SCAN+rVV10": -7.04, "PBEsol": -8.1, "HSE06": -5.92, "DD-PBE0": -6.19}, "r²SCAN_lowest_sites": {"cell 1": {"from_its_crystal_eV": 0.95, "charge_correction_in_that_eV": 0.15, "film's_bonds_changed": {"broken": {"Ge–Se": 2, "Se–Se": 1}, "made": {"Ge–Se": 1}}, "neighbours_Å": "Se 2.21, Se 2.50, Ge 2.51, Se 2.53, Se 2.56, Se 2.64", "guest's_Bader_charge_e": 0.81, "cell's_moment_μB": 0, "lowest_empty_level": {"share_on_the_guest": 0.31}, "atoms_within_3.6_Å_of_the_guest_xyz": "Se 0.25 -1.56 -1.55; Se -2.38 -0.49 0.57; Ge -0.39 1.48 -1.99; Se 2.43 0.69 0.08; Se 0.69 -1.14 2.18; Se -0.58 2.39 0.95"}, "cell 2": {"from_its_crystal_eV": 1.53, "charge_correction_in_that_eV": 0.15, "film's_bonds_changed": {"broken": {"Ge–Se": 2}, "made": {"Ge–Se": 1}}, "neighbours_Å": "Se 2.21, Ge 2.50, Ge 2.51, Ge 2.57, Se 2.58, Se 2.63", "guest's_Bader_charge_e": 0.47, "cell's_moment_μB": 0, "lowest_empty_level": {"share_on_the_guest": 0.27}, "atoms_within_3.6_Å_of_the_guest_xyz": "Se 1.78 1.29 -0.09; Ge -0.87 0.65 2.25; Ge 0.80 -1.79 1.57; Ge 0.93 -1.34 -1.99; Se -1.71 1.58 -1.12; Se -2.06 -1.57 -0.40"}, "cell 3": {"from_its_crystal_eV": 0.16, "charge_correction_in_that_eV": 0.16, "film's_bonds_changed": {"broken": {"Ge–Se": 4, "Se–Se": 1}, "made": {"Ge–Se": 3}}, "neighbours_Å": "Se 2.19, Se 2.39, Se 2.41, Se 2.53, Ge 2.59", "guest's_Bader_charge_e": 0.82, "cell's_moment_μB": 0, "lowest_empty_level": {"share_on_the_guest": 0.3}, "atoms_within_3.6_Å_of_the_guest_xyz": "Se 1.46 -0.42 -1.58; Se -0.81 2.24 0.18; Se -0.70 -1.79 1.46; Se 1.72 0.58 1.76; Ge -2.19 -0.59 -1.25; Ge 0.50 2.68 2.13; Ge 1.02 -1.43 3.02"}}}, "+2": {"mean_from_its_crystal_eV": {"r²SCAN": 1.9, "r²SCAN+rVV10": 1.95, "PBEsol": 1.66}, "mean_from_the_free_atom_eV": {"r²SCAN": -5.6, "r²SCAN+rVV10": -6.01, "PBEsol": -7.13, "HSE06": -4.99, "DD-PBE0": -5.22}, "r²SCAN_lowest_sites": {"cell 1": {"from_its_crystal_eV": 1.92, "charge_correction_in_that_eV": 0.59, "film's_bonds_changed": {"broken": {"Ge–Se": 1}}, "neighbours_Å": "Se 2.37, Se 2.43, Ge 2.48, Ge 2.52, Se 2.58, Se 2.58", "guest's_Bader_charge_e": 0.65, "cell's_moment_μB": 1.0, "guest's_Hirshfeld_moment_μB": 0.58, "lowest_empty_level": {"share_on_the_guest": 0.39}, "atoms_within_3.6_Å_of_the_guest_xyz": "Se -2.06 0.59 -1.01; Se -0.48 -0.43 2.35; Ge 0.36 2.29 0.87; Ge -0.44 -2.34 -0.83; Se 1.23 1.68 -1.52; Se 2.38 -0.92 0.37"}, "cell 2": {"from_its_crystal_eV": 2.47, "charge_correction_in_that_eV": 0.62, "film's_bonds_changed": {"broken": {"Ge–Se": 1}, "made": {"Ge–Se": 1}}, "neighbours_Å": "Ge 2.38, Se 2.44, Se 2.48, Se 2.54, Se 2.57, Se 2.58", "guest's_Bader_charge_e": 0.65, "cell's_moment_μB": 1.0, "guest's_Hirshfeld_moment_μB": 0.58, "highest_filled_level": {"share_on_the_guest": 0.49}, "lowest_empty_level": {"share_on_the_guest": 0.25}, "atoms_within_3.6_Å_of_the_guest_xyz": "Ge 0.93 1.93 1.04; Se 0.74 -1.27 1.94; Se 2.14 -0.63 -1.09; Se -1.26 -1.74 -1.36; Se -2.25 0.24 1.21; Se -0.91 1.58 -1.83; Ge 2.34 -2.40 0.59; Ge -3.00 1.73 -0.57; Ge -2.97 -1.96 0.44"}, "cell 3": {"from_its_crystal_eV": 1.31, "charge_correction_in_that_eV": 0.62, "film's_bonds_changed": {"broken": {"Se–Se": 1}}, "neighbours_Å": "Se 2.34, Se 2.35, Se 2.40, Se 2.58, Se 2.58", "guest's_Bader_charge_e": 0.95, "cell's_moment_μB": 1.0, "guest's_Hirshfeld_moment_μB": 0.72, "lowest_empty_level": {"share_on_the_guest": 0.48}, "atoms_within_3.6_Å_of_the_guest_xyz": "Se 2.01 1.18 0.12; Se -0.88 -0.54 2.11; Se -1.18 -0.33 -2.07; Se 1.20 -2.26 -0.30; Se -1.34 2.21 0.06; Ge -0.70 -2.62 -1.76; Ge -1.72 1.66 2.42"}}}, "+3": {"mean_from_its_crystal_eV": {"r²SCAN": 3.02, "r²SCAN+rVV10": 3.05, "PBEsol": 2.55}, "mean_from_the_free_atom_eV": {"r²SCAN": -4.48, "r²SCAN+rVV10": -4.91, "PBEsol": -6.24, "HSE06": -3.89, "DD-PBE0": -4.15}, "r²SCAN_lowest_sites": {"cell 1": {"from_its_crystal_eV": 2.71, "charge_correction_in_that_eV": 1.05, "film's_bonds_changed": {"broken": {"Ge–Se": 3, "Se–Se": 1}, "made": {"Ge–Se": 3}}, "neighbours_Å": "Se 2.22, Se 2.47, Ge 2.51, Se 2.54, Se 2.56, Se 2.64", "guest's_Bader_charge_e": 0.82, "cell's_moment_μB": 0, "lowest_empty_level": {"share_on_the_guest": 0.3}, "atoms_within_3.6_Å_of_the_guest_xyz": "Se 0.34 -1.60 -1.50; Se -2.37 -0.42 0.57; Ge -0.33 1.37 -2.07; Se 2.44 0.68 0.15; Se 0.66 -1.11 2.21; Se -0.55 2.44 0.83"}, "cell 2": {"from_its_crystal_eV": 3.62, "charge_correction_in_that_eV": 1.37, "film's_bonds_changed": {"broken": {"Ge–Se": 1}, "made": {"Ge–Se": 1}}, "neighbours_Å": "Ge 2.45, Se 2.49, Se 2.53, Se 2.54, Se 2.58, Se 2.61", "guest's_Bader_charge_e": 0.77, "cell's_moment_μB": 2.0, "guest's_Hirshfeld_moment_μB": 1.37, "lowest_empty_level": {"share_on_the_guest": 0.48}, "atoms_within_3.6_Å_of_the_guest_xyz": "Ge 1.14 1.90 1.04; Se 0.75 -1.13 2.08; Se 2.17 -0.66 -1.10; Se -1.30 -1.74 -1.31; Se -0.93 1.62 -1.78; Se -2.25 0.20 1.31; Ge 2.21 -2.33 0.67; Ge -2.98 1.70 -0.46"}, "cell 3": {"from_its_crystal_eV": 2.73, "charge_correction_in_that_eV": 1.43, "film's_bonds_changed": {"broken": {"Ge–Se": 1}}, "neighbours_Å": "Se 2.27, Se 2.38, Se 2.44, Se 2.48, Se 2.50", "guest's_Bader_charge_e": 0.89, "cell's_moment_μB": 0, "lowest_empty_level": {"share_on_the_guest": 0.28}, "atoms_within_3.6_Å_of_the_guest_xyz": "Se 0.21 1.90 -1.23; Se 0.27 0.26 2.35; Se -0.34 -2.00 -1.35; Se -2.38 0.06 0.70; Se 2.41 -0.67 -0.10; Ge 2.62 1.81 -0.52; Ge 2.35 -0.93 2.34"}}}, "+5": {"mean_from_its_crystal_eV": {"r²SCAN": 6.69, "r²SCAN+rVV10": 6.7, "PBEsol": 5.67}, "mean_from_the_free_atom_eV": {"r²SCAN": -0.81, "r²SCAN+rVV10": -1.26, "PBEsol": -3.11, "HSE06": -0.16, "DD-PBE0": -0.5}, "r²SCAN_lowest_sites": {"cell 1": {"from_its_crystal_eV": 6.21, "charge_correction_in_that_eV": 3.32, "film's_bonds_changed": {"broken": {"Ge–Se": 2}, "made": {"Ge–Se": 1}}, "neighbours_Å": "Se 2.39, Se 2.49, Se 2.51, Ge 2.52, Se 2.58, Se 2.62", "guest's_Bader_charge_e": 0.86, "cell's_moment_μB": 2.0, "guest's_Hirshfeld_moment_μB": 0.71, "atoms_within_3.6_Å_of_the_guest_xyz": "Se -2.19 0.63 -0.71; Se -0.63 -1.07 2.16; Se 0.75 1.63 1.75; Ge -0.34 -1.75 -1.79; Se 2.31 -1.15 0.08; Se 1.12 1.71 -1.65; Ge 3.23 0.61 -1.29; Ge 1.89 -0.43 2.99"}, "cell 2": {"from_its_crystal_eV": 7.12, "charge_correction_in_that_eV": 3.72, "film's_bonds_changed": {"broken": {"Ge–Se": 1}, "made": {"Ge–Se": 2}}, "neighbours_Å": "Se 2.33, Ge 2.46, Se 2.48, Se 2.49, Se 2.59, Se 2.62", "guest's_Bader_charge_e": 0.76, "cell's_moment_μB": 0, "lowest_empty_level": {"share_on_the_guest": 0.32}, "atoms_within_3.6_Å_of_the_guest_xyz": "Se 0.92 -1.04 1.87; Ge 0.93 2.06 0.99; Se -1.23 -1.57 -1.48; Se 2.14 -0.41 -1.21; Se -2.29 0.28 1.17; Se -0.79 1.80 -1.73; Ge 2.74 -2.02 0.49; Ge -2.87 1.88 -0.53"}, "cell 3": {"from_its_crystal_eV": 6.74, "charge_correction_in_that_eV": 3.65, "film's_bonds_changed": {"broken": {"Ge–Se": 1}, "made": {"Ge–Se": 1, "Se–Se": 1}}, "neighbours_Å": "Se 2.30, Se 2.40, Se 2.49, Se 2.54, Se 2.60, Se 2.80", "guest's_Bader_charge_e": 0.97, "cell's_moment_μB": 0, "lowest_empty_level": {"share_on_the_guest": 0.31}, "atoms_within_3.6_Å_of_the_guest_xyz": "Se 0.29 1.93 -1.21; Se 2.16 -1.05 -0.02; Se 0.52 0.81 2.30; Se -0.24 -1.51 -2.02; Se -2.55 0.34 0.38; Se -1.07 -2.19 1.38; Ge 0.85 2.93 1.04; Ge 2.65 -0.56 2.25; Ge -0.71 -3.47 -0.62"}}}}, "charges_with_no_value": {"+4": "In r²SCAN a hole lies in the film, or in a new bond between its anions, in most or all of the cells."}, "doubts": ["Some of these results are doubtful; see the notes after them."], "notes_on_the_results": {"doubts": ["No lower charge than the stablest was tried.", "At charge 0 in cell 1, the guest binds to or undoes a flaw of the cell's own (Ge with 2 bonds, Se with 3 bonds), which may hold some of the charge, and may be rarer in a real film.", "At charge 0 in cell 1, the film ends 0.15 eV lower in r²SCAN once the guest is taken out again, and that gain isn't counted.", "At charge 0 in cell 2, the guest binds to or undoes a flaw of the cell's own (Ge with 2 bonds), which may hold some of the charge, and may be rarer in a real film.", "At charge 0 in cell 3, the guest binds to or undoes a flaw of the cell's own (Se with 1 bonds, Se with 3 bonds), which may hold some of the charge, and may be rarer in a real film.", "At charge 0 in cell 3, the charge may only just stay at the guest, as it didn't in the search's first look, which can have been at another site.", "At charge +1 in cell 1, a site that was lower only by the film's own settling was passed over.", "At charge +1 in cell 2, the guest binds to or undoes a flaw of the cell's own (Ge with 2 bonds), which may hold some of the charge, and may be rarer in a real film.", "At charge +1 in cell 3, the guest binds to or undoes a flaw of the cell's own (Se with 1 bonds, Se with 3 bonds), which may hold some of the charge, and may be rarer in a real film.", "At charge +2 in cell 1, the guest binds to or undoes a flaw of the cell's own (Ge with 2 bonds, Ge with 3 bonds), which may hold some of the charge, and may be rarer in a real film.", "At charge +2 in cell 1, the film ends 0.15 eV lower in r²SCAN once the guest is taken out again, and that gain isn't counted.", "At charge +2 in cell 2, the guest binds to or undoes a flaw of the cell's own (Ge with 2 bonds), which may hold some of the charge, and may be rarer in a real film.", "At charge +2 in cell 3, the guest binds to or undoes a flaw of the cell's own (Se with 1 bonds), which may hold some of the charge, and may be rarer in a real film.", "At charge +3 in cell 1, the guest binds to or undoes a flaw of the cell's own (Ge with 2 bonds, Se with 3 bonds), which may hold some of the charge, and may be rarer in a real film.", "At charge +3 in cell 2, the guest binds to or undoes a flaw of the cell's own (Ge with 2 bonds), which may hold some of the charge, and may be rarer in a real film.", "At charge +3 in cell 3, the guest binds to or undoes a flaw of the cell's own (Se with 1 bonds), which may hold some of the charge, and may be rarer in a real film.", "At charge +5 in cell 1, in r²SCAN, r²SCAN+rVV10, PBEsol, HSE06 and DD-PBE0, a hole lies in the film, or in a new bond between its anions.", "At charge +5 in cell 1, the guest binds to or undoes a flaw of the cell's own (Ge with 2 bonds, Ge with 3 bonds, Se with 3 bonds), which may hold some of the charge, and may be rarer in a real film.", "At charge +5 in cell 2, the guest binds to or undoes a flaw of the cell's own (Ge with 2 bonds, Ge with 3 bonds), which may hold some of the charge, and may be rarer in a real film.", "At charge +5 in cell 3, the guest binds to or undoes a flaw of the cell's own (Se with 1 bonds), which may hold some of the charge, and may be rarer in a real film.", "At charge +5, the cells' sites rank quite differently in PBEsol than in r²SCAN, so the mean there is probably too high, and its levels unsure."]}, "run_times": ["the guest's starting places, by geometry alone, 3 runs: 9 to 13 s each on 4 vCPUs (AMD EPYC 9755).", "relaxations with a learned potential, and not DFT, 36 runs (103 atoms): 4 to 25 s each on one shared H100.", "relaxations at each charge, in r²SCAN at the searches' cutoff, in our DFT code, 3 runs (103 atoms): 431 to 586 s each on one H100.", "single points in r²SCAN, then r²SCAN+rVV10, then PBEsol, with the search for lower states, in our DFT code, 18 runs (102 to 103 atoms): 239 to 1,842 s each on 8 vCPUs (AMD EPYC, AMD EPYC 9755).", "single points in HSE06, then DD-PBE0, with the search for lower states, in our DFT code, 3 runs (102 atoms): 45 to 49 s each on one H200.", "relaxations at each charge, in r²SCAN at the searches' cutoff, in our DFT code, 3 runs (103 atoms): 3,099 to 6,350 s each on 4 vCPUs (AMD EPYC 9755).", "relaxations of the film with the guest taken out, in r²SCAN at the searches' cutoff, in our DFT code, 5 runs (102 atoms): 205 to 2,936 s each on 4 vCPUs (AMD EPYC 9755).", "single points in r²SCAN, with the search for lower states, in our DFT code, 4 runs (102 atoms): 487 to 1,335 s each on 8 vCPUs (AMD EPYC 9755).", "single points in HSE06, then DD-PBE0, with the search for lower states, in our DFT code, 14 runs (103 atoms): 50 to 114 s each on one H100.", "single points in HSE06, then DD-PBE0, with the search for lower states, in our DFT code (103 atoms): 2,715 s on 16 vCPUs (AMD EPYC).", "the free atom in r²SCAN, in our DFT code (1 atoms): 25 s on 8 vCPUs (AMD EPYC).", "the free atom in r²SCAN+rVV10, in our DFT code (1 atoms): 38 s on 8 vCPUs (AMD EPYC).", "the free atom in PBEsol, in our DFT code (1 atoms): 18 s on 8 vCPUs (AMD EPYC).", "the free atom in HSE06, in our DFT code (1 atoms): 29 s on 8 vCPUs (AMD EPYC).", "the free atom in DD-PBE0, in our DFT code (1 atoms): 35 s on 8 vCPUs (AMD EPYC 9755).", "the guest's own crystal, relaxed in r²SCAN, in our DFT code (2 atoms): 18 s on 8 vCPUs (AMD EPYC).", "the guest's own crystal, relaxed in r²SCAN+rVV10, in our DFT code (2 atoms): 19 s on 8 vCPUs (AMD EPYC).", "the guest's own crystal, relaxed in PBEsol, in our DFT code (2 atoms): 13 s on 8 vCPUs (AMD EPYC)."]}